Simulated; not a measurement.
{"film": "amorphous InGaZnO₄ of low density (5.24 g/cm³)", "defect": "an oxygen vacancy", "method": "Plane-wave PAW DFT in VASP 6.6.1, with the potentials In_d, Ga_d_GW, Zn, O and H, at 450 eV, in a periodic amorphous cell of about 72 metal atoms, made self-consistent at the one k-point (¼, ¼, ¼). Each run begins with a rough one in PBEsol, which in a charged cell gives a BRMIX warning, as it starts from neutral atoms. Every run is a single point at a structure that r²SCAN relaxed in our DFT code, in a cell that a learned potential had quenched. A defect's structure is a minimum from a search about one site. It needn't be the lowest there, nor its charge the stable one. The cell has one defect for about 100 O, and a uniform background cancels any charge. Its O are matched to the perfect film's by the least movement, which also names any vacant site, and a distance from the defect is from the nearest of that site and its H. r²SCAN and LAK are meta-GGAs, and HSE06 is a screened hybrid. A hyperfine coupling, as ESR or ENDOR sees it, is between the cell's one unpaired electron and a nucleus, with the atoms at rest, scalar relativity and no spin–orbit coupling. It has an isotropic (Fermi contact) part and a dipolar one, and its principal values include both. The core's polarisation is included for O, and left out for the metals. The nuclear g-factors are 5.586 for ¹H, −0.758 for ¹⁷O, 1.231 for ¹¹⁵In, 1.344 for ⁶⁹Ga and 0.350 for ⁶⁷Zn, from PySCF's table. An atom's spin is that within its own sphere, so the atoms' spins add up to less than one, and H's small sphere holds only about 37% of a neutral H atom's. The spread is the share of the atoms over which the spin lies, by the participation ratio of their spins' sizes. The pattern's standard deviation is that in field of all the ESR lines together, resolved splittings included, from the couplings of all the cell's In, Ga and H, taken as those isotopes, over all directions, at a g of 2 and in a much greater field. It isn't one line's width, and where one nucleus gives most of it, ESR may see separate lines. In, Ga and Zn count as bonded to O within 2.65, 2.35 and 2.5 Å, and to H within 2.45, 2.2 and 2.25, and H to O within 1.3.", "film's_making": "The film is modelled by 8 cubic, periodic and stoichiometric cells of 168 atoms, with no surface and no hydrogen of their own. A learned potential cooled each from a melt, at 10 K/ps from 1,900 to 700 K, in a swollen box that it then released, which left it less dense, with wider voids. r²SCAN relaxed the cells to zero pressure, though a cube keeps a shear stress of about 1 GPa, and aged them: it put a vacancy (neutral, and +2) or a proton at each O, or a hydride beside each metal atom, relaxed, undid that and relaxed again, and kept any form that was over 0.04 eV lower with no O–O or metal–metal bond. A wider search can still find lower ones. A sputtered or ALD film isn't made so, and its structure may differ.", "known_errors": "Such a form is almost never the stable one, and many sites have none. Of about 2,100, 99% lay over the mean of the two neighbouring charges in HSE06, and a neutral H atom by 1.7 to 3.2 eV. In eight small radicals in r²SCAN, each element's largest principal values were on average within 3% of those of PySCF with all electrons. In another, whose spin lies in a p orbital of O, r²SCAN's isotropic part there was 50% too large, and HSE06's 4%. At a Zn with spin in its d shell, the core's term that is left out can exceed the isotropic coupling. In six defects' cells in r²SCAN, four k-points moved the largest isotropic coupling by at most 3%, though in three the gap closed, so a larger cell, which wasn't tried, might not hold the electron so. LAK's and HSE06's values are at r²SCAN's structure, and would differ at their own. No second code has repeated a film.", "lab_check": "Against the largest principal values at ten nuclei, of interstitial Zn in ZnSe, H in CaF₂, muonium in MgO and the radicals ZnH, GaO and InO, HSE06's median miss was 5%, with eight within 30%, which passes our bars of 15% and three quarters. r²SCAN's was 5%, and LAK's 6%. But the only Ga and In among them, in GaO and InO, were 46 and 68% too small in HSE06, 30 and 44% in r²SCAN, and 10 and 12% in LAK. We found no measured coupling of a vacancy, or in a film.", "series": "Hyperfine couplings: oxygen vacancies in amorphous InGaZnO₄ of low density (5.24 g/cm³)", "cell": {"name": "cell 7, site 102", "atoms_with_no_defect": "In24 Ga24 Zn24 O96", "side_Å": 13.43, "film's_density_g/cm³": 5.24}, "charge": "+1", "metals_about_the_vacant_site_in_the_perfect_film": "In2GaZn", "atoms_within_4_Å_of_the_defect_or_described_below,_by_their_numbers_in_this_cell,_xyz_in_Å": "the vacant site: 0.00 0.00 0.00; Ga 29: -0.24 0.99 1.53; Zn 49: -0.08 -2.22 -0.46; In 19: 2.08 0.76 -0.79; O 106: 1.10 1.98 0.64; O 138: 1.30 -1.26 -1.52; O 83: -2.07 -1.36 -0.83; O 158: -1.85 1.84 1.51; O 78: -1.45 2.09 -1.75; In 1: -2.31 0.24 -2.06; O 99: 1.47 1.14 -2.75; O 164: 0.22 0.76 3.31; O 107: -1.15 -3.24 0.67; O 89: 3.56 -0.86 0.00; Ga 26: 2.78 -2.32 -0.91; O 80: 1.66 -3.37 0.03; In 12: -2.93 -2.15 1.04; In 13: 1.06 -0.73 -3.63; Zn 64: 0.09 2.67 -2.79; O 109: -1.20 -0.58 -3.64; In 22: -1.60 3.93 1.93; In 8: 2.15 1.18 3.77; Ga 45: 1.30 3.87 0.12", "electrons": "one more than O²⁻, OH⁻, H⁻ and H₂ need", "energy_over_the_mean_of_the_two_neighbouring_charges'_forms_in_HSE06_in_dft,_which_is_positive_if_this_form_is_never_the_stable_one_eV": 1.0, "spin's_spread": {"r²SCAN": 0.036, "LAK": 0.038, "HSE06": 0.032}, "atom_with_the_most_spin_in_its_sphere": {"r²SCAN": "Ga 29", "LAK": "Ga 29", "HSE06": "Ga 29"}, "nuclei,_which_are_any_H_and_the_atoms_with_the_most_spin_or_contact_density": [{"nucleus": "⁶⁹Ga of atom 29", "neighbours": "O at 1.82, 1.85 and 1.89 Å; nearest metal Zn at 3.16 Å", "from_the_defect_Å": 1.84, "in_the_perfect_film": "O at 1.82, 1.84, 1.87 and 1.89 Å; nearest metal Zn at 3.11 Å", "moved_from_there_Å": 0.17, "spin_in_s,_p_and_d": {"r²SCAN": "0.102 0.096 0.005", "LAK": "0.103 0.092 0.004", "HSE06": "0.106 0.098 0.008"}, "isotropic_coupling_MHz": {"r²SCAN": 1971, "LAK": 2026, "HSE06": 2026}, "principal_values_MHz": {"r²SCAN": [1909, 1909, 2095], "LAK": [1960, 1961, 2157], "HSE06": [1961, 1961, 2155]}}, {"nucleus": "¹⁷O of atom 106", "neighbours_(and_how_many_O_each_metal_has)": "Ga at 1.89 Å (3 O), Ga at 1.97 Å (4 O), In at 2.12 Å (5 O)", "from_the_defect_Å": 2.36, "in_the_perfect_film": "Ga at 1.87 Å (4 O), Ga at 1.91 Å (4 O), In at 2.20 Å (6 O)", "moved_from_there_Å": 0.37, "spin_in_s,_p_and_d": {"r²SCAN": "0.011 0.053 0.000", "LAK": "0.011 0.059 0.000", "HSE06": "0.012 0.052 0.000"}, "isotropic_coupling_MHz": {"r²SCAN": -104, "LAK": -103, "HSE06": -111}, "principal_values_MHz": {"r²SCAN": [-93, -93, -125], "LAK": [-93, -93, -124], "HSE06": [-100, -100, -134]}}, {"nucleus": "¹⁷O of atom 164", "neighbours_(and_how_many_O_each_metal_has)": "Ga at 1.85 Å (3 O), Zn at 2.02 Å (4 O), In at 2.03 Å (4 O)", "from_the_defect_Å": 3.4, "in_the_perfect_film": "Ga at 1.84 Å (4 O), In at 2.05 Å (4 O), Zn at 2.05 Å (4 O)", "moved_from_there_Å": 0.15, "spin_in_s,_p_and_d": {"r²SCAN": "0.007 0.038 0.000", "LAK": "0.008 0.045 0.000", "HSE06": "0.008 0.037 0.000"}, "isotropic_coupling_MHz": {"r²SCAN": -67.3, "LAK": -69.2, "HSE06": -68.0}, "principal_values_MHz": {"r²SCAN": [-58.4, -59.7, -83.8], "LAK": [-60.3, -61.2, -86.0], "HSE06": [-59.1, -60.3, -84.5]}}, {"nucleus": "⁶⁹Ga of atom 45", "neighbours": "O at 1.80, 1.85, 1.88 and 1.97 Å; nearest metal Zn at 2.94 Å", "from_the_defect_Å": 4.08, "in_the_perfect_film": "O at 1.79, 1.86, 1.87 and 1.91 Å; nearest metal Zn at 2.87 Å", "moved_from_there_Å": 0.19, "spin_in_s,_p_and_d": {"r²SCAN": "0.005 0.005 0.002", "LAK": "0.004 0.005 0.002", "HSE06": "0.004 0.006 0.002"}, "isotropic_coupling_MHz": {"r²SCAN": 89.0, "LAK": 77.5, "HSE06": 81.7}, "principal_values_MHz": {"r²SCAN": [84.0, 85.0, 98.0], "LAK": [72.1, 73.0, 87.2], "HSE06": [76.7, 77.4, 91.1]}}, {"nucleus": "¹¹⁵In of atom 19", "neighbours": "O at 2.09, 2.12, 2.12, 2.29 and 2.34 Å; nearest metal Zn at 3.10 Å", "from_the_defect_Å": 2.35, "in_the_perfect_film": "O at 2.09, 2.11, 2.20, 2.23, 2.31 and 2.41 Å; nearest metal Ga at 3.14 Å", "moved_from_there_Å": 0.46, "spin_in_s,_p_and_d": {"r²SCAN": "0.006 0.001 0.001", "LAK": "0.005 0.000 0.001", "HSE06": "0.007 0.002 0.001"}, "isotropic_coupling_MHz": {"r²SCAN": 208, "LAK": 160, "HSE06": 209}, "principal_values_MHz": {"r²SCAN": [203, 205, 216], "LAK": [154, 158, 168], "HSE06": [203, 206, 219]}}, {"nucleus": "¹¹⁵In of atom 22", "neighbours": "O at 2.08, 2.10, 2.12, 2.13 and 2.14 Å; nearest metal In at 3.23 Å", "from_the_defect_Å": 4.66, "in_the_perfect_film": "O at 2.09, 2.11, 2.11, 2.12 and 2.15 Å; nearest metal Ga at 3.17 Å", "moved_from_there_Å": 0.08, "spin_in_s,_p_and_d": {"r²SCAN": "0.005 0.002 0.001", "LAK": "0.005 0.002 0.001", "HSE06": "0.005 0.002 0.001"}, "isotropic_coupling_MHz": {"r²SCAN": 154, "LAK": 132, "HSE06": 135}, "principal_values_MHz": {"r²SCAN": [151, 152, 160], "LAK": [129, 129, 139], "HSE06": [132, 132, 141]}}, {"nucleus": "¹¹⁵In of atom 8", "neighbours": "O at 1.99, 2.03, 2.07 and 2.11 Å; nearest metal Zn at 3.27 Å", "from_the_defect_Å": 4.49, "in_the_perfect_film": "O at 2.00, 2.05, 2.06 and 2.14 Å; nearest metal Zn at 3.19 Å", "moved_from_there_Å": 0.22, "spin_in_s,_p_and_d": {"r²SCAN": "0.003 0.001 0.000", "LAK": "0.003 0.000 0.000", "HSE06": "0.003 0.001 0.000"}, "isotropic_coupling_MHz": {"r²SCAN": 107, "LAK": 87, "HSE06": 97}, "principal_values_MHz": {"r²SCAN": [106, 106, 110], "LAK": [85, 86, 90], "HSE06": [95, 96, 100]}}], "ESR_pattern's_standard_deviation_mT": {"whole": {"r²SCAN": 84.4, "LAK": 84.5, "HSE06": 85.8}, "without_the_nucleus_that_adds_most": {"r²SCAN": 30.1, "LAK": 24.1, "HSE06": 28.3}}, "run_times": ["r²SCAN single point with spin, and hyperfine couplings, in VASP (167 atoms): 3,754 s on 16 vCPUs (AMD EPYC).", "LAK single point with spin, and hyperfine couplings, in VASP (167 atoms): 2,749 s on 16 vCPUs (AMD EPYC).", "HSE06 single point with spin, and hyperfine couplings, in VASP (167 atoms): 3,630 s on 32 vCPUs (AMD EPYC)."]}